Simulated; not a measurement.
{"formula": "YRuPd2Ga4", "space_group": "R-3m", "property": "relaxed structure and formation energy", "method": {"name": "r²SCAN", "program": "dft", "known_error": "On alloys and other crystals with few anions or none in our tests, it missed measured formation enthalpies by 0.05 eV per atom and volumes by 1.5% on average. Its competing phases and elements may have used any of our builds. Put on one zero, their energies agreed within 0.13 meV per atom in nine of ten, but about one magnetic run in fifty ended in another state."}, "notes": ["A learned potential took the relaxation's first steps, and DFT finished it. No distortion of lower symmetry was looked for, except any that an order of spins or orbitals brings, so the crystal may be unstable against one.", "The hull is built from a list of measured and predicted phases of these elements, in the same method. Most of those were relaxed by a learned potential and then loosely by DFT, which in a few left the potential's cell as it was.", "In our tests the cohesive energies of 22 transition metals missed by 0.4 eV per atom on average, and a compound carries its elements' errors in proportion.", "The states at the Fermi level are averaged over about 0.1 eV.", "A label such as Ga1 counts that element's sites, in the structure's order.", "The formation energy is relative to hcp Y (ferromagnetic in r²SCAN, unlike the real metal; the moments lower that metal by about 40 meV per Y atom), hcp Ru, fcc Pd (ferromagnetic in r²SCAN, unlike the real metal; the moments lower that metal by about 10 meV per Pd atom) and α-Ga.", "Our list of phases has no other structure of this formula, so none was compared."], "values": {"formation_energy_eV_per_atom": -0.617, "energy_above_hull_meV_per_atom": 82, "cohesive_energy_eV_per_atom": 4.36, "band_gap_eV": 0.0, "states_at_fermi_level_per_eV_per_atom": 0.43, "unenhanced_sommerfeld_coefficient_mJ_per_K2_per_mol_of_atoms": 1.01, "density_g_per_cm3": 8.45, "volume_Å3_per_atom": 16.74, "magnetic_order": "none", "dimensions_of_bonding": 3, "is_polar": false, "nearest_neighbours_Å": {"Pd–Ga": 2.55, "Ru–Ga": 2.58, "Y–Ga": 3.0}, "neighbours": {"Y": "6 Ga at 3.00 Å [octahedron]", "Ru": "8 Ga (6 at 2.58 and 2 at 2.61 Å) and 6 Pd at 3.04 Å", "Pd": "7 Ga (3 at 2.55, 3 at 2.62 and 1 at 2.69 Å) and 3 Ru at 3.04 Å", "Ga1": "3 Ru at 2.58 Å, 4 Pd (3 at 2.62 and 1 at 2.69 Å) and 6 Ga (3 at 2.98 and 3 at 2.99 Å)", "Ga2": "3 Pd at 2.55 Å, 1 Ru at 2.61 Å, 3 Ga at 2.99 Å and 3 Y at 3.00 Å"}, "shortest_distances_of_other_pairs_Å": {"Y–Pd": 3.51}, "lowest_mixture_of_other_formulas": [{"formula": "RuGa2", "space_group": "Fddd", "share_of_atoms": 0.375, "formation_energy_eV_per_atom": -0.439, "structure_is_from": "the Materials Project"}, {"formula": "YPd3Ga2", "space_group": "P6_3/mmc", "share_of_atoms": 0.375, "formation_energy_eV_per_atom": -0.853, "structure_is_from": "Alexandria"}, {"formula": "YPdGa2", "space_group": "Cmcm", "share_of_atoms": 0.25, "formation_energy_eV_per_atom": -0.857, "structure_is_from": "the Materials Project"}], "energy_above_that_mixture_meV_per_atom": 82}, "structure": {"cell": {"a": 4.212, "c": 26.157}, "sites": [["Y", "3a", 0, 0, 0], ["Ru", "3b", 0, 0, 0.5], ["Pd", "6c", 0, 0, 0.2367], ["Ga", "6c", 0, 0, 0.1337], ["Ga", "6c", 0, 0, 0.4003]], "relaxed_in": "r²SCAN", "before_relaxation": {"source": "a calculated one from the Alexandria database", "space_group": "R-3m", "cell": {"a": 4.262, "c": 26.126}, "sites": [["Y", "3a", 0, 0, 0], ["Ru", "3b", 0, 0, 0.5], ["Pd", "6c", 0, 0, 0.238], ["Ga", "6c", 0, 0, 0.1334], ["Ga", "6c", 0, 0, 0.3989]]}}, "notes_on_the_results": {"notes": ["No lower state came from starting with parallel or opposed spins."]}, "run_times": {"relaxation_and_ground_state": ["The learned potential PET-MAD, first guess at the structure, which DFT may not use (8 atoms): 17 s on 4 vCPUs (AMD EPYC).", "r²SCAN single point, 7 runs (8 atoms): from 8 s (338 k-points, light settings) to 22 s (338 k-points, spin-polarised, light settings) on 4 vCPUs (Intel Xeon), summing to 1.7 min.", "r²SCAN single point, 2 runs (16 atoms, spin-polarised, light settings): 15 s (169 k-points) and 37 s (196 k-points) on 16 vCPUs (Intel Xeon).", "r²SCAN relaxation (8 atoms, 338 k-points, 5 steps): 8 s on 16 vCPUs (Intel Xeon).", "r²SCAN single point with band energies (8 atoms, 392 k-points, bands at 208 k-points): 6 s on 16 vCPUs (AMD EPYC).", "Together these used 26 vCPU-minutes."]}}